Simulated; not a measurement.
{"formula": "Rb2Pm2NpS6", "space_group": "C2/m", "property": "band gap", "method": {"name": "HSE06, without phonons or spin–orbit coupling", "program": "Our DFT code (and our DFT code for the ground state's spin–orbit coupling)", "known_error": "We have no test on such magnets, and in our tests on four magnetic dioxides of actinides HSE06 missed the measured gap by 0.3 eV on average."}, "notes": ["Whether the gap is direct is judged in the zone of the magnetic cell, which is twice as large as the crystal's primitive cell and folds its bands.", "Real 4f levels can lie within the gap, and absorb light below it.", "Spin–orbit coupling, which is left out, splits a partly filled f shell, and may change this gap markedly.", "The remaining notes are on the crystal's structure and ground state.", "Pm is calculated as trivalent, with its 4f electrons held in the core, so their moment and levels are left out. Its PAW file is pslibrary's, regenerated with an added f projector that was set by agreement with VASP.", "A partly filled 5f shell has several states in r²SCAN, and a calculation can end in one that is up to 0.1 eV per atom above the lowest, with another gap and another ranking of the magnetic orders.", "The ground state's moments on neptunium are the spins alone, without the orbital moments that spin–orbit coupling brings. The real moments on neptunium, and their order, may be quite different, or they may vanish.", "r²SCAN puts the filled 5f levels of neptunium too high and the empty ones too low, so the real gap may be much wider than r²SCAN's.", "r²SCAN+rVV10 can choose the wrong magnetic order, or give one to a crystal that really has none."], "caution": "The crystal's structure or ground state is in some doubt; see the notes after the results.", "structure": {"cell": {"a": 7.104, "b": 12.245, "c": 8.098, "beta": 107.29}, "sites": [["Rb", "4g", 0, 0.17, 0], ["Pm", "4h", 0, 0.334, 0.5], ["Np", "2c", 0, 0, 0.5], ["S", "4i", 0.2539, 0, 0.3088], ["S", "8j", 0.2249, 0.1615, 0.6913]], "relaxed_in": "r²SCAN+rVV10", "starting_structure": "a calculated one from the Alexandria database"}, "values": {"band_gap_eV": 2.92, "gap_type": "direct", "least_direct_gap_eV": 2.92, "band_gap_with_spin_orbit_eV": null}, "ground_state": {"method": "r²SCAN+rVV10", "program": "Our DFT code, and our DFT code for spin–orbit coupling", "energy_above_hull_meV_per_atom": 15, "band_gap_eV": 1.48, "band_gap_with_spin_orbit_eV": 1.32, "magnetic_order_without_4f_moments": "antiferromagnetic", "kind_of_order_is_decided_in_this_method": false}, "notes_on_the_results": {"notes": ["HSE06 with spin–orbit coupling isn't set up here for magnets. The change that the coupling makes in r²SCAN+rVV10 would leave a gap of 2.76 eV, but what it does to this partly filled shell there needn't hold in HSE06.", "The remaining notes are on the crystal's structure and ground state.", "Its orders lie further apart than couplings of spins could put them, mostly by their fillings of the 5f orbitals, so the order is in doubt.", "The earlier builds can't add it with PAW files that hold 4f electrons in the core. The runs started from the ground state's moments, but not from its filling of the f orbitals, and may have ended in another. The two runs' gaps are 1.39 eV with the coupling and 1.55 eV without it, and the gap that is given adds that change to the ground state's own. The run with the coupling was started afresh, and also from the state without it. The starts ended within 0.1 meV per atom of each other, and the first is given."]}, "run_times": {"this_property": ["Our DFT code, HSE06 single point with band energies, 2 runs (22 atoms, 18 k-points, bands at 7 k-points, spin-polarised): 15 to 16 min each on 32 vCPUs (Intel Xeon).", "Our DFT code, PBEsol+U single point, 2 runs (22 atoms, 4 k-points, spin-polarised): 26 s to 4.8 min each on 4 vCPUs (Intel Xeon).", "Our DFT code, PBEsol+U search for the lowest filling of the orbitals (22 atoms, 4 k-points, spin-polarised, light settings): 2.3 min on 4 vCPUs (Intel Xeon).", "Together these used 17 vCPU-hours."]}}